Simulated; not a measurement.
{"formula": "AgFeV2O7", "space_group": "P-1", "property": "magnetic ground state among collinear orders", "method": {"name": "r²SCAN+U (U = 2.5 eV on Fe and 1 eV on V)", "program": "dft", "known_error": "On oxides and halides with a U in our tests, it told rightly whether a magnet has a net moment or is an antiferromagnet in 158 of 184, missed measured ordered moments by 0.3 μB on average, and gave an order to 10 of 11 that really have none."}, "notes": ["The moments are spins alone, and a site's is that within a sphere whose radius is about 0.4 of its atom's shortest bond.", "A label such as O1 counts that element's sites, in the structure's order.", "In our tests on oxides, the gap in r²SCAN with a U missed measured ones by 0.5 eV on average, and was about as often too wide as too narrow."], "caution": "Some of these results are doubtful; see the notes after them.", "structure": {"cell": {"a": 5.618, "b": 7.456, "c": 7.65, "alpha": 64.89, "beta": 89.56, "gamma": 78.85}, "sites": [["Ag", "2i", 0.1682, 0.3363, 0.4601], ["Fe", "2i", 0.1756, 0.3182, 0.9756], ["V", "2i", 0.2975, 0.7817, 0.2467], ["V", "2i", 0.3052, 0.7766, 0.7127], ["O", "2i", 0.0801, 0.6543, 0.2269], ["O", "2i", 0.1018, 0.6349, 0.8605], ["O", "2i", 0.2089, 0.0156, 0.6608], ["O", "2i", 0.2238, 0.0241, 0.0901], ["O", "2i", 0.321, 0.7514, 0.4895], ["O", "2i", 0.4114, 0.3014, 0.1749], ["O", "2i", 0.4287, 0.3289, 0.7939]], "relaxed_in": "r²SCAN+U (U = 2.5 eV on Fe and 1 eV on V)", "starting_structure": "a measured one from the Crystallography Open Database"}, "values": {"magnetic_order": "antiferromagnetic", "kind_of_order_is_decided_in_this_method": true, "net_moment_μB_per_formula_unit": 0.0, "site_moments_μB": {"Fe": [3.98, -3.98], "O1": [0.06, -0.06], "O4": [0.06, -0.06], "O6": [0.07, -0.07], "O7": [0.07, -0.07]}, "list_of_orders": [{"order": "the ground state's order (spins opposed in all of the Fe–Fe pairs at 3.19 Å, all at 5.05 Å, all at 5.27 Å and none at 6.75 Å)", "energy_meV_per_magnetic_atom": -4.1}, {"order": "spins opposed in all of the Fe–Fe pairs at 3.19 Å, all at 5.05 Å, all at 5.27 Å and all at 6.75 Å", "energy_meV_per_magnetic_atom": -3.7}, {"order": "spins opposed in all of the Fe–Fe pairs at 3.19 Å, all at 5.05 Å, none at 5.27 Å and none at 6.75 Å", "energy_meV_per_magnetic_atom": -2.6}, {"order": "spins opposed in all of the Fe–Fe pairs at 3.19 Å, none at 5.05 Å, none at 5.27 Å and none at 6.75 Å", "energy_meV_per_magnetic_atom": -2.4}, {"order": "parallel spins", "energy_meV_per_magnetic_atom": 0}]}, "ground_state": {"method": "r²SCAN+U", "program": "dft", "energy_above_hull_meV_per_atom": 0}, "notes_on_the_results": {"notes": ["By their coarse meshes of k-points, the list's energies can be several meV off.", "Spins are opposed in all of the Fe–Fe pairs at 3.19 Å.", "This is the lowest state found from 17 collinear starts. The list's distances and energies, per Fe, are from rougher runs with fewer k-points, on the structure relaxed from parallel spins. With the full k-points, and relaxed only where that promised a gain, this state lies 4.1 meV per Fe below parallel spins. Relaxing this order promised next to no gain, so its structure is the one to which the parallel start relaxed. The list leaves out further states, from −2.3 up."]}}